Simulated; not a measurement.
{"formula": "Y2Ag", "space_group": "Cmcm", "property": "orbital make-up of the electronic states", "method": {"name": "r²SCAN, with Löwdin's projections of the states", "program": "our DFT code", "known_error": "In our tests on 61 crystals, our DFT code and VASP agreed within 0.05 eV on a centre and 1 point on a share nine times in ten, but another choice of orbitals often changes a share by 10 to 60% of itself, and typically moves a centre by 0.1 eV, or by 0.3 for an early metal's d and 0.7 for a metal's p."}, "notes": ["Our DFT code projects the states on free atoms' orbitals, made orthogonal by Löwdin's method, and our own script averages over energy, so counts and shares are approximate.", "A shell's centre is the mean energy of the middle 80% of its filled states, over all its element's atoms, and its marks are the means around their 10% and 90% points. Its count includes its share of the bonds, so a formally empty shell has one too.", "Energies are from the Fermi level, and states are counted down to −12 eV, or −17 for Y 4d. A shell may have gaps between its marks, so its centre is a mean and needn't be a level. Weight in a distant band can pull a mark far out, and the centre too.", "Densities of states are of both spins, and are converged to about 5%, except beside narrow peaks and in dips. Those at the Fermi level are averaged over about 0.1 eV, so beside a steep edge they take in its tail.", "The rest of the states lies in shells that aren't named, such as most elements' outer s, or in no orbital, as between the atoms. Most metals' empty p shells aren't projected on, so their neighbours' counts and shares take in part of that weight.", "The d shell of Y is wide enough to take in part of the neighbours' states, so its weight in the filled states and at the Fermi level can be too high."], "caution": "The crystal's structure or ground state is in some doubt; see the notes after the results.", "values": {"filled_shells": {"Y 4d": {"electrons_per_atom": 2.1, "centre_eV": -1.2, "lower_mark_eV": -4.0, "upper_mark_eV": -0.2}, "Ag 4d": {"electrons_per_atom": 9.7, "centre_eV": -5.14, "lower_mark_eV": -5.4, "upper_mark_eV": -4.8}}, "states_at_the_fermi_level_per_eV_per_atom": 0.9, "mean_states_per_eV_per_atom_in_ranges_from_the_fermi_level": {"−1.5 to 0 eV": 0.83, "−0.3 to 0 eV": 0.92, "0 to 0.3 eV": 0.93, "0 to 1.5 eV": 0.93}, "shares_at_the_fermi_level_percent": {"Y 4d": 80, "Ag 4d": 2, "the rest": 17}, "states_at_the_fermi_level_per_eV_per_atom_of_its_element": {"Y 4d": 1.09, "Ag 4d": 0.063}}, "structure": {"cell": {"a": 3.657, "b": 16.599, "c": 5.302}, "sites": [["Y", "4c", 0, 0.0796, 0.25], ["Y", "4c", 0, 0.7791, 0.25], ["Ag", "4c", 0, 0.4256, 0.25]], "relaxed_in": "r²SCAN", "starting_structure": "a calculated one from the Alexandria database"}, "ground_state": {"method": "r²SCAN", "program": "our DFT code", "energy_above_hull_meV_per_atom": 38, "magnetic_order": "none"}, "notes_on_the_results": {"notes": ["Within 1.5 eV of the Fermi level the density of states, per eV and atom and averaged over about 0.1 eV, is highest (1.21) at +0.85 eV. Within 1.5 eV of the Fermi level it is lowest (0.40) at the lower end of that range.", "The remaining notes are on the crystal's structure and ground state.", "The crystal lies 38 meV per atom above another structure of this formula, one built by analogy with a form of Y₂Au, in space group Pnma."]}, "run_times": {"this_property": ["Our DFT code, r²SCAN single point with density of states (6 atoms, 700 k-points, 4,212-point k-mesh for the density of states): 62 s on 16 vCPUs (Intel Xeon)."]}}